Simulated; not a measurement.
{"formula": "Cr3CAs", "space_group": "Cmcm", "property": "plasma frequency and Fermi velocity", "method": {"name": "r²SCAN", "program": "The DFT code and BoltzTraP2 26.3.1", "known_error": "In our tests on 28 metals, its plasma frequencies missed the measured ones by 13% in the median and were mostly too high, most of all in the magnets Fe and FeSn, at 1.7 and 2.6 times the measured."}, "notes": ["BoltzTraP2 interpolated the bands from 285 irreducible k-points. The sums over the Fermi surface are at 300 K, without spin–orbit coupling. The plasma frequency is Drude's, unscreened. All electrons are taken to have one mean free path λ, which isn't calculated. Correlations that make electrons heavier are left out.", "These are the figures of the magnetic order that is given, and can change much with that order.", "The remaining notes are on the crystal's structure and ground state.", "r²SCAN puts the magnetic metals Cr, Fe and Co too low in energy beside many of their compounds, so one that has been made can seem unstable, most of all where that element is among its competing phases.", "r²SCAN can give a metal moments that are too large, or that the real one lacks, and can choose the wrong order.", "r²SCAN's large moments on Cr made several metals' volumes over 5% too large in our tests."], "caution": "The crystal's structure or ground state is in some doubt; see the notes after the results.", "structure": {"cell": {"a": 3.228, "b": 10.407, "c": 7.49}, "sites": [["Cr", "4c", 0, 0.0579, 0.25], ["Cr", "8f", 0, 0.3804, 0.0621], ["C", "4a", 0, 0, 0], ["As", "4c", 0, 0.7413, 0.25]], "relaxed_in": "r²SCAN", "starting_structure": "a calculated one from the Materials Project"}, "values": {"plasma_frequency_eV": 1.71, "rms_fermi_velocity_1e5_m_per_s": 2.17, "resistivity_times_mean_free_path_1e-16_ohm_m2": 38.3, "lowest_plasma_frequency_eV": 1.23, "highest_plasma_frequency_eV": 2.11, "resistivity_times_mean_free_path_along_best_axis_1e-16_ohm_m2": 26.4, "resistivity_times_mean_free_path_along_worst_axis_1e-16_ohm_m2": 68.7, "spin_polarisation_of_current_percent": 93}, "ground_state": {"method": "r²SCAN", "program": "dft", "energy_above_hull_meV_per_atom": 57, "magnetic_order": "ferrimagnetic"}, "notes_on_the_results": {"notes": ["The plasma frequency is 2.11 eV along a, 1.68 along b and 1.23 along c, with a root mean square of 1.71.", "The resistivity times λ is 26.4 × 10⁻¹⁶ Ω m² along a, 38.8 along b and 68.7 along c, with a harmonic mean of 38.3.", "The mean plasma frequency is 1.68 eV for the majority spin and 0.33 eV for the minority spin, which add in squares. In these sums the two spins have 0.27 and 0.03 states per eV and atom, with root-mean-square velocities of 2.23 and 1.41 × 10⁵ m/s. With one relaxation time, the current's spin polarisation is 93%, in favour of the majority spin.", "The remaining notes are on the crystal's structure and ground state.", "In its magnetic order, a distortion shifts atoms by up to 0.03 Å, which is averaged out in the structure that is given."]}, "run_times": {"this_property": ["r²SCAN single point with band energies, 3 runs (10 atoms, 750 k-points, spin-polarised): from 45 s (bands at 120 k-points) to 58 s (bands at 320 k-points) on 16 vCPUs (AMD EPYC), summing to 2.6 min.", "BoltzTraP2, band interpolation and Boltzmann transport, 2 runs (10 atoms, 10 bands): 4 s (120 irreducible k-points) and 4 s (285 irreducible k-points) on 4 vCPUs (AMD EPYC).", "Together these used 42 vCPU-minutes."]}}